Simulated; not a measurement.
{"formula": "Li4CoMnO6", "space_group": "C2", "property": "magnetic ground state among collinear orders", "method": {"name": "r²SCAN+U (U = 2.3 eV on Co and 1.7 eV on Mn)", "program": "dft", "known_error": "On oxides and halides with a U in our tests, it told rightly whether a magnet has a net moment or is an antiferromagnet in 158 of 184, missed measured ordered moments by 0.3 μB on average, and gave an order to 10 of 11 that really have none. Its competing phases and elements may have used any of our builds. Put on one zero, their energies agreed within 0.13 meV per atom in nine of ten, but about one magnetic run in fifty ended in another state."}, "notes": ["The moments are spins alone, and a site's is that within a sphere whose radius is about 0.4 of its atom's shortest bond.", "A label such as O2 counts that element's sites, in the structure's order.", "In our tests on oxides, the gap in r²SCAN with a U missed measured ones by 0.5 eV on average, and was about as often too wide as too narrow."], "caution": "Some of these results are doubtful; see the notes after them.", "values": {"magnetic_order": "antiferromagnetic", "kind_of_order_is_decided_in_this_method": false, "net_moment_μB_per_formula_unit": 0.0, "site_moments_μB": {"Co": [0.95, -0.95], "Mn": [2.58, -2.58], "O2": [0.04, -0.04], "O3": [0.06, -0.06]}, "list_of_orders": [{"order": "spins opposed in 1/3 of the Co–Mn pairs at 2.82 Å and all at 4.97 Å", "energy_meV_per_magnetic_atom": -2.1}, {"order": "spins opposed in 1/3 of the Co–Mn pairs at 2.82 Å and none at 4.97 Å", "energy_meV_per_magnetic_atom": -2.1}, {"order": "spins opposed in all of the Co–Mn pairs at 2.82 Å and none at 4.97 Å", "energy_meV_per_magnetic_atom": -1.8}, {"order": "Co opposed to Mn (spins opposed in all of the Co–Mn pairs at 2.82 Å and all at 4.97 Å)", "energy_meV_per_magnetic_atom": -1.6}, {"order": "parallel spins", "energy_meV_per_magnetic_atom": 0}, {"order": "the ground state's order (spins opposed in 2/3 of the Co–Mn pairs at 2.82 Å and all at 4.97 Å)", "energy_meV_per_magnetic_atom": 1.1}]}, "structure": {"cell": {"a": 4.9, "b": 8.432, "c": 4.99, "beta": 109.57}, "sites": [["Li", "2a", 0, 0, 0], ["Li", "2a", 0, 0.3225, 0], ["Li", "2a", 0, 0.6746, 0], ["Li", "2b", 0, 0.1658, 0.5], ["Co", "2b", 0, 0.8328, 0.5], ["Mn", "2b", 0, 0.496, 0.5], ["O", "4c", 0.2179, 0.6654, 0.7259], ["O", "4c", 0.2501, 0.4827, 0.2787], ["O", "4c", 0.2527, 0.3423, 0.7259]], "relaxed_in": "r²SCAN+U (U = 2.3 eV on Co and 1.7 eV on Mn)", "starting_structure": "a calculated one from the Open Quantum Materials Database"}, "ground_state": {"method": "r²SCAN+U", "program": "dft", "energy_above_hull_meV_per_atom": 4}, "notes_on_the_results": {"notes": ["By their coarse meshes of k-points, the list's energies can be several meV off.", "The magnetic order is undecided, since the lowest states are too close to rank with confidence. One of them has a net moment of 2.0 μB per formula unit, and the values are for another. Spins are opposed in all of the Co–Mn pairs at 2.81 Å and in none at 2.84 Å. The spins form alternating (100) layers, 2.3 Å apart.", "This is the lowest state found from 18 collinear starts. The list's distances and energies, per Co or Mn atom, are from rougher runs with fewer k-points, on the structure relaxed from parallel spins. With the two compared states relaxed and with the full k-points, this state lies 8.5 meV per Co or Mn atom below parallel spins. The order that is lowest in the list has no final run to set against this one, so the pattern of the opposed spins is in doubt. In the rougher runs, an opposed order at −0.2 meV per Co or Mn atom has a gap in r²SCAN+U that is 0.12 eV wider than parallel spins'. The list leaves out further states, from −0.6 up.", "The electrons with a U may settle in several states, and this is the lowest that a search found in this cell."]}}